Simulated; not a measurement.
{"formula": "ZnSiAs2", "space_group": "R3m", "property": "lattice thermal conductivity", "of": {"temperature_K": 300}, "method": {"name": "the phonons' Boltzmann equation with three-phonon, four-phonon and isotope scattering but none by electrons, and wave-like tunnelling between branches, on forces from r²SCAN", "program": "The DFT code, phono3py 4.13 and FourPhonon 1.3, with our own scripts for the force constants", "known_error": "In our test of r²SCAN near 300 K on 44 crystals that are bonded in three dimensions, it lay typically 13% above single crystals' measured values and 50% above polycrystals', and one in ten was off by a factor of 2. None of those was a metal or a magnet, or held hydrogen."}, "notes": ["The conductivity is a mean over directions, for the perfect lattice as it is at 0 K, whether or not that survives to this temperature.", "The force constants were fitted to the forces in 150 randomly displaced supercells, without the long-range forces of Born charges, which need a gap.", "In r²SCAN the crystal has no gap, or one of under 0.1 eV. Heat that electrons carry, which is most of a good metal's, is left out, and so is their scattering of phonons. In our test, InAs, InSb and black phosphorus, whose calculated gaps are under 0.1 eV, came within 13% of their measured conductivities. Cu, TiC and θ-TaN came within 15% of the lattice's part in published calculations that have that scattering, but W was 4 times as high. Al was about 2 to 3.5 times as high as published even without it. TiN, HfN, TaC and NbC, which were checked for their high values, were 4 to 9 times as high as published lattice parts.", "The strongest bonds set the cubic forces' share, which says little of a loosely held atom.", "The carriers' medians are weighted by the heat that each mode carries, and that of the free path needn't be the product of the other two. These medians follow whichever modes still carry the heat, so more scattering can raise them.", "Branches are counted from the lowest at each wavevector.", "The phonons' mesh has 3,249 wavevectors, and a listed mode's share of the heat is that of all its equivalent wavevectors together. The modes nearest Γ also stand for the longer waves that the mesh misses, so their shares, and those of the lowest frequencies, depend on the mesh.", "The grains' walls are taken to scatter every phonon. The values by axis within one grain include tunnelling.", "The crystal is taken as perfectly ordered, and any mixing of its elements on one kind of site, as in a solid solution, would usually lower the conductivity, and greatly if their masses differ widely.", "An element's sites are numbered in the order in which the structure lists them.", "The heat capacity and the diffusivity too are the vibrations' alone.", "The supercells' electrons are smeared by 0.2 eV, which weakens any anomaly that comes from the Fermi surface.", "Wavevectors q are in the reciprocal axes of the conventional cell."], "caution": "The crystal's structure or ground state is in some doubt; see the notes after the results.", "values": {"conductivity_W_per_m_K": 17, "conductivity_by_axis_W_per_m_K": {"a": 19, "b": 19, "c": 13}, "isotopically_pure_conductivity_W_per_m_K": 18, "conductivity_in_100_nm_grains_W_per_m_K": 7.9, "conductivity_by_axis_within_one_100_nm_grain_W_per_m_K": {"a": 9.4, "b": 9.4, "c": 4.9}, "frequency_below_which_heat_is_carried_in_100_nm_grains_cm-1": {"50%": 74, "90%": 149}, "percent_of_heat_by_the_lowest_three_branches_in_100_nm_grains": 61, "lattice_thermal_diffusivity_mm2_per_s": 10, "isochoric_heat_capacity_MJ_per_m3_K": 1.73, "heat_carriers": {"median_free_path_nm": 150, "median_speed_km_per_s": 2.6, "median_lifetime_ps": 56, "percent_of_heat_capacity_that_carries_half_the_heat": 1.1}, "frequency_below_which_heat_is_carried_cm-1": {"50%": 51, "90%": 127}, "percent_of_heat_by_frequency_cm-1": {"0 to 20": 15, "20 to 40": 24, "40 to 60": 21, "60 to 80": 15, "80 to 100": 7, "100 to 120": 5, "120 to 140": 5, "140 to 160": 3, "over 160": 3}, "percent_of_heat_by_branch": {"1": 29, "2": 28, "3": 21, "4": 9, "5": 9, "6": 1, "7 to 12": 1}, "modes_that_carry_the_most_heat": [{"branch": 2, "at": "q = (1/19, 0, 0)", "equivalent_wavevectors": 6, "frequency_cm-1": 14, "speed_km_per_s": 2.9, "lifetime_ps": 800, "percent_of_heat": 5.7}, {"branch": 3, "at": "q = (1/19, 0, 0)", "equivalent_wavevectors": 6, "frequency_cm-1": 26, "speed_km_per_s": 5.2, "lifetime_ps": 180, "percent_of_heat": 4.2}, {"branch": 1, "at": "q = (1/19, 0, 0)", "equivalent_wavevectors": 6, "frequency_cm-1": 14, "speed_km_per_s": 2.8, "lifetime_ps": 550, "percent_of_heat": 3.7}, {"branch": 1, "at": "q = (0, 1/19, 1/3)", "equivalent_wavevectors": 6, "frequency_cm-1": 18, "speed_km_per_s": 2.2, "lifetime_ps": 500, "percent_of_heat": 2.1}, {"branch": 2, "at": "q = (0, 0, 1/3)", "equivalent_wavevectors": 2, "frequency_cm-1": 15, "speed_km_per_s": 2.6, "lifetime_ps": 760, "percent_of_heat": 1.9}, {"branch": 1, "at": "q = (0, 0, 1/3)", "equivalent_wavevectors": 2, "frequency_cm-1": 15, "speed_km_per_s": 2.6, "lifetime_ps": 760, "percent_of_heat": 1.9}, {"branch": 1, "at": "q = (1/19, 0, 1/3)", "equivalent_wavevectors": 6, "frequency_cm-1": 23, "speed_km_per_s": 2.8, "lifetime_ps": 250, "percent_of_heat": 1.7}, {"branch": 3, "at": "q = (1/19, 1/19, 1/3)", "equivalent_wavevectors": 12, "frequency_cm-1": 52, "speed_km_per_s": 4.7, "lifetime_ps": 56, "percent_of_heat": 1.7}], "heat_capacity_weighted_anharmonic_linewidth_percent_of_frequency": 1.1, "cubic_forces_at_classical_thermal_displacements_percent_of_harmonic": 18, "four_phonon_percent_of_heat_carrying_phonons_scattering": 11, "tunnelling_percent_of_conductivity": 0}, "measured": ["Measured on ZnSiAs2 (I-42d): thermal conductivity 14 W/(m K) (298 K).", "Measured on ZnSiAs2 (I-42d): thermal conductivity 14 W/(m K) (300 K).", "Measured on ZnSiAs2 (I-42d): thermal conductivity 0.14 W/(cm K) (300 K)."], "structure": {"cell": {"a": 3.956, "c": 19.28}, "sites": [["Zn", "3a", 0, 0, 0], ["Si", "3a", 0, 0, 0.4842], ["As", "3a", 0, 0, 0.3658], ["As", "3a", 0, 0, 0.8685]], "relaxed_in": "r²SCAN", "starting_structure": "a calculated one from the Materials Project"}, "ground_state": {"method": "r²SCAN", "program": "dft", "energy_above_hull_meV_per_atom": 110, "magnetic_order": "none"}, "notes_on_the_results": {"notes": ["The conductivity would be 13% higher without four-phonon scattering, and 2% lower in the relaxation-time approximation.", "Our own correction for the longest sound waves, which phono3py's mesh samples poorly, gives 11% of the conductivity.", "By the fitted force constants, the lowest optical mode at Γ is 67 cm⁻¹, moving the atoms mostly perpendicular to c, with 65% of its kinetic energy on As (44% on As2 and 20% on As1), 22% on Zn and 13% on Si; and the lowest mode of the waves that double the cell, at q = (0, 0, 3/2), is 46 cm⁻¹, moving the atoms mostly perpendicular to c, with 53% of its kinetic energy on As (47% on As1) and 43% on Zn. A mode can be low because its atoms are heavy, so these shares needn't show which atom is held most loosely.", "A separate calculation of its harmonic spectrum, by frozen waves, found no imaginary mode at its own wavevectors.", "The remaining notes are on the crystal's structure and ground state.", "The crystal lies 110 meV per atom above another structure of this formula, one from the Materials Project in space group I-42d."]}, "run_times": {"this_property": ["Drawing of randomly displaced supercells: 1 s on 4 vCPUs (AMD EPYC).", "r²SCAN single point, 152 runs: from 9 s (16 atoms, 63 k-points) to 42 s (32 atoms, 75 k-points) on 16 vCPUs (AMD EPYC), summing to 42 min.", "r²SCAN single point, 2 runs (16 atoms, 49 k-points): 21 to 22 s each on 4 vCPUs (AMD EPYC).", "phono3py and FourPhonon, phonon Boltzmann transport with three-phonon scattering and randomly sampled four-phonon processes, after a fit of force constants to given forces (4 atoms, 3,249 three-phonon q-points): 2.6 min on 16 vCPUs (AMD EPYC).", "Together these used 12 vCPU-hours."]}}